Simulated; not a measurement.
{"subject": "Segregation of Cu in place of Si to the coincidence interface of Si-terminated NiSi2(111) with N-terminated TiN(111)", "series": ["Guests in place of Si at the coincidence interface of Si-terminated NiSi2(111) with N-terminated TiN(111), in which the guest changes", "Cu in place of Si at the interfaces of NiSi2 (fluorite), in which the other material or the faces that meet changes"], "method": "Plane-wave PAW r²SCAN, at a cutoff of 510 eV, with no spin–orbit coupling, zero-point energy or entropy. The periodic cell has 192 sites and one guest for every 0.88 nm² of the interface, 10.1 Å from its images. Its size is fixed, and its second interface, whose atoms are held, is 16.2 Å away across the NiSi2. The learned potential PET-MAD proposed forms at the interface from 88 starts. r²SCAN relaxed 7 of those forms, mostly the likeliest to be lowest. The perfect crystal, in a cell of 96 sites, was searched likewise. Throughout, the perfect crystal included, the guest replaces one Si atom. It may prefer another sort of site, which isn't compared here. A guest beside a vacancy wasn't tried, and a large one may lie lower there. Nor was it tried on the sites of the TiN or inside that, where it may lie lower. Relaxations ran to 0.015 eV/Å, looser than the program's default, on 4 k-points with a Gaussian smearing of 0.25 eV. Each energy is a single point on 27 k-points, at a smearing of 0.15 eV, with a search for lower electronic states, extrapolated to no smearing. In those the program solves a few k-points and interpolates to the rest, which isn't its default, and the search's trials take a coarser mesh. The other cells' meshes are about as dense. The other methods are such single points on r²SCAN's lowest structures, scaled to their own volume of NiSi2: PBEsol (480 eV, lengths × 1.0007) and RPBE (480 eV, lengths × 1.0174). Neighbours are an element's atoms up to 1.25 times as far as its nearest. A segregation energy is a form's energy less that of the guest's lowest form in the perfect crystal, so a negative one means that the interface binds it. Whether the guest would dissolve or precipitate isn't tested.", "known_errors": "In our tests on 6 cases at interfaces, twice the area moved the lowest segregation energy by 0.04 eV on average (8% of the mean size, and at most 0.11 eV), and the change in the work of separation by 0.07 eV on average (8% of the mean size, and at most 0.18 eV). Harder searches on other potentials found a form over 0.05 eV lower, in the bulk or at the interface, in none of 20 random cases, and on the faces in 4 of 20. None of those tests had a compound wire or SiO2. ", "lab_check": "Too few measurements could be compared to pass or fail our segregation energies at interfaces. Against the only one, a loosely measured enthalpy at Al's interface with Al₂O₃, r²SCAN bound the guest too weakly, by 57% of the measured size.", "clean_interface": {"method": "r²SCAN", "surface_cells_of_wire_and_partner": [7, 12], "angle_between_their_shortest_lattice_vectors_deg": 10.9, "wire_strain_percent": 0, "partner_principal_strains_percent": [-2.8, -2.8], "wire_thickness_A": 16.2, "partner_thickness_A": 8.8, "wire_atoms_in_a_full_layer": 21, "wire_atoms_added_at_the_interface": 3, "wires_outer_layers": [{"atoms": 24, "spacing_from_the_partners_first_layer_A": 2.59}], "pairs_across_the_interface": {"Ni-N": {"shortest_A": 3.07}, "Ni-Ti": {"shortest_A": 3.98}, "Si-N": {"shortest_A": 1.75, "within_2.18_A": {"pairs_per_nm2": 18.2, "mean_A": 1.8}}, "Si-Ti": {"shortest_A": 2.71, "within_3.25_A": {"pairs_per_nm2": 17.1, "mean_A": 2.85}}}, "a_layer_of_the_wire": "It has 3 planes, over which its values are means. The outermost plane is 1.34 Å from the partner's first layer.", "work_of_separation_J_m2": 2.69, "parted_face": "The faces keep the interface's own arrangement or number of atoms, so they aren't both perfect.", "work_of_adhesion_against_a_perfect_face_J_m2": 2.26, "work_of_parting_one_layer_within_the_wire_J_m2": 2.46, "doubts": ["Some of these results are doubtful; see the notes after them."], "found_by": "learned potentials' searches over translations and the number of the wire's formula units, with the lowest forms relaxed in r²SCAN. The orientation and termination were chosen, and the interface was kept sharp.", "antisites": "The clean interface already has Si on a site of the crystal's Ni (1.7 Å from the plane) and Ni on a site of the crystal's Si (4.1 Å from the plane). Sites here are named by their atoms in the clean cell. So a guest or vacancy in such an atom's place is really on the other sublattice, and its binding includes that antisite's removal, while the other element in its place restores the crystal's order.", "notes_on_the_results": {"doubts": ["At this strain the bare N-terminated face is metastable. "]}}, "in_the_perfect_crystal": [{"form": "in place of Si", "r²SCAN": {"site_without_the_guest": {"neighbours": "4 Ni at a mean 2.33 Å and 6 Si at a mean 2.69 Å", "Voronoi_volume_A3": 14.0}, "guest_to_neighbours_A": {"Ni": [2.46, 2.46, 2.46, 2.46], "Si": [2.6, 2.6, 2.6, 2.6, 2.6, 2.61]}, "guest_Voronoi_volume_A3": 13.9, "largest_move_of_the_host_A": 0.13, "guest_Bader_charge_e": 0.09}}], "at_the_interface": [{"form": "in place of Si, 2.0 Å from the plane", "such_places_per_nm2": 1.14, "r²SCAN": {"site_without_the_guest": {"neighbours": "3 Ni at a mean 2.24 Å and 5 Si at a mean 2.55 Å", "Voronoi_volume_A3": 13.6}, "guest_to_neighbours_A": {"Ni": [2.34, 2.34, 2.35], "Si": [2.36, 2.37, 2.46, 2.49, 2.71], "N": [3.09, 3.15, 3.41]}, "guest_Voronoi_volume_A3": 13.5, "largest_move_of_the_host_A": 0.14, "guest_Bader_charge_e": -0.06, "segregation_energy_eV": 0.7}}, {"form": "in place of Si, 3.2 Å from the plane", "such_places_per_nm2": 1.14, "r²SCAN": {"site_without_the_guest": {"neighbours": "4 Ni at a mean 2.37 Å and 5 Si at a mean 2.61 Å", "Voronoi_volume_A3": 13.9}, "guest_to_neighbours_A": {"Si": [2.3, 2.34, 2.45, 2.65, 2.77], "Ni": [2.36, 2.48, 2.54, 2.66]}, "guest_Voronoi_volume_A3": 14.0, "largest_move_of_the_host_A": 0.18, "guest_Bader_charge_e": -0.03, "segregation_energy_eV": 1.05}}, {"form": "in place of Si, 1.7 Å from the plane", "such_places_per_nm2": 1.14, "r²SCAN": {"site_without_the_guest": {"neighbours": "2 Ni at a mean 2.33 Å, 6 Si at a mean 2.56 Å and 1 N at a mean 2.60 Å", "Voronoi_volume_A3": 13.5}, "guest_to_neighbours_A": {"Si": [2.27, 2.42, 2.43, 2.56, 2.57, 2.68], "Ni": [2.39, 2.6], "N": [2.5]}, "guest_Voronoi_volume_A3": 13.1, "largest_move_of_the_host_A": 0.17, "guest_Bader_charge_e": -0.09, "segregation_energy_eV": 1.14}}, {"form": "in place of Si, 3.0 Å from the plane (the roomiest site)", "such_places_per_nm2": 1.14, "r²SCAN": {"site_without_the_guest": {"neighbours": "4 Ni at a mean 2.36 Å and 5 Si at a mean 2.73 Å", "Voronoi_volume_A3": 15.3}, "guest_to_neighbours_A": {"Si": [2.43, 2.43, 2.66, 2.71, 2.89], "Ni": [2.43, 2.45, 2.51, 2.62]}, "guest_Voronoi_volume_A3": 15.7, "largest_move_of_the_host_A": 0.22, "guest_Bader_charge_e": 0.08, "segregation_energy_eV": 1.27}}, {"form": "in place of Si, 2.9 Å from the plane", "such_places_per_nm2": 1.14, "r²SCAN": {"site_without_the_guest": {"neighbours": "4 Ni at a mean 2.29 Å and 6 Si at a mean 2.70 Å", "Voronoi_volume_A3": 13.7}, "guest_to_neighbours_A": {"Ni": [2.36, 2.38, 2.41, 2.49], "Si": [2.48, 2.5, 2.61, 2.69, 2.72, 2.76]}, "guest_Voronoi_volume_A3": 13.9, "largest_move_of_the_host_A": 0.25, "guest_Bader_charge_e": 0.11, "segregation_energy_eV": 1.41}}, {"form": "in place of Si, 2.9 Å from the plane", "such_places_per_nm2": 1.14, "r²SCAN": {"site_without_the_guest": {"neighbours": "5 Ni at a mean 2.38 Å and 5 Si at a mean 2.76 Å", "Voronoi_volume_A3": 14.0}, "guest_to_neighbours_A": {"Ni": [2.41, 2.45, 2.49, 2.5, 2.58], "Si": [2.42, 2.5, 2.59, 2.77, 2.88]}, "guest_Voronoi_volume_A3": 13.9, "largest_move_of_the_host_A": 0.16, "guest_Bader_charge_e": 0.05, "segregation_energy_eV": 1.42}}, {"form": "in place of Si, on the plane (the tightest site)", "such_places_per_nm2": 1.14, "r²SCAN": {"site_without_the_guest": {"neighbours": "3 N at a mean 1.80 Å, 1 Ni at a mean 2.29 Å and 3 Si at a mean 2.73 Å", "Voronoi_volume_A3": 9.8}, "guest_to_neighbours_A": {"N": [1.97, 1.97, 2.08], "Si": [2.21], "Ni": [2.35], "Ti": [2.66, 2.71, 2.77]}, "guest_Voronoi_volume_A3": 11.3, "largest_move_of_the_host_A": 0.19, "guest_Bader_charge_e": 0.39, "segregation_energy_eV": 1.9}}], "lowest_form": {"segregation_energy_eV": {"r²SCAN": 0.7, "PBEsol": 0.57, "RPBE": 0.41}, "agreement": "The methods agree on the sign. In r²SCAN, PBEsol and RPBE the guest prefers the bulk. They span 0.29 eV, or 41% of the largest."}, "cohesion": {"method": "The cell is parted between its two materials by 13 Å of vacuum, with a dipole correction, and relaxed. The change in the work of separation is the guest's energy on the faces less that in its lowest form at the interface (Rice and Wang's measure), so a positive one strengthens it and a negative one embrittles it. This is ideal brittle parting, with no plasticity, and it matters only as far as the guest gathers there. r²SCAN relaxed 9 of the potential's forms on the faces. The two materials stay joined at the cell's second interface.", "lab_check": "This sort missed its lab check, of the sign of a guest's effect on adhesion. With the guest in the lowest form that counted on either face, r²SCAN (in some cases r²SCAN+rVV10) had the right sign in 12 of 13 cases where it lowers a measured adhesion, and in 6 of 11 where it raises one (3 of 11 before we found values on oxides' faces unsound, and stopped counting them). With the guest kept on the wire's face those were 9 of 13 and 9 of 11. Most of the measurements are loose, and a bare face can be far more reactive than a real one.", "doubts": ["Some of these results are doubtful; see the notes after them."], "with_the_guest_on_the_face_of_the_wire": {"form": "0.8 Å beneath the outermost plane of the face of NiSi2, though open to the vacuum, with one Si site left empty 2.1 Å away", "r²SCAN": {"site_without_the_guest": {"neighbours": "2 Ni at a mean 2.32 Å and 1 Si at a mean 2.56 Å"}, "guest_off_that_site_A": 2.06, "guest_to_neighbours_A": {"Si": [2.33, 2.36, 2.4, 2.43], "Ni": [2.6, 2.61, 2.63, 2.79]}, "largest_move_of_the_host_A": 0.51, "guest_Bader_charge_e": 0.01, "change_in_work_function_eV": -0.08, "segregation_energy_eV": 0.18}, "change_in_work_of_separation_eV_per_guest": {"r²SCAN": -0.53, "PBEsol": -0.56, "RPBE": -0.53}, "at_this_coverage": {"r²SCAN": {"J_m2": -0.1, "percent_of_the_clean_work": -3.6}}, "agreement": "The methods agree on the sign. In r²SCAN, PBEsol and RPBE it lowers the work of this parting, which may not be the easiest. They span 0.03 eV, or 5% of the largest."}, "with_the_guest_on_the_face_of_the_other_material": "No form there counted, so there's no value, though that parting may be the easier one.", "notes_on_the_results": {"doubts": ["The clean NiSi2 parts more easily within itself, so this isn't where the joint would break, and its own atoms may also gain by staying on the other face.", "So its faces are metastable, and the value of a guest that disturbs them is unsure by up to about 1.0 eV."]}}, "structure": {"about": "The lowest form at the interface, relaxed in r²SCAN, in Å, from the guest outwards. The interface is normal to z.", "cell": [[9.52, 3.298, 0.0], [-7.616, 6.596, 0.0], [-0.016, -0.353, 24.929]], "atoms": "Cu 0.00 0.00 0.00; Ni 0.11 -2.32 -0.26; Ni 1.88 1.36 -0.33; Ni -2.11 1.00 -0.21; Si 1.88 -0.94 -1.07; Si -1.23 0.78 1.87; Si -1.95 -1.23 -0.85; Si -0.17 2.35 -0.81; Si -0.23 -1.96 1.85; N 0.19 1.28 2.80; N -1.44 -0.84 2.67; Si -1.91 1.05 -2.47; Si 0.03 -2.23 -2.52; Si 1.89 1.14 -2.56; N 1.15 -1.51 2.84; Si 3.55 0.35 0.91; Ni -0.03 2.25 -3.27; Ni -1.89 -1.15 -3.31; Ni 1.87 -1.05 -3.37; Si -0.02 0.04 -4.00; Si 1.97 3.45 0.80; Ti 0.05 -0.33 4.07; Si 3.54 -2.02 0.30; Si -4.00 -0.18 0.85; N -2.39 1.92 2.73; Ni -2.18 3.49 -0.23; N 3.22 0.66 2.62; Si 1.93 -3.67 0.98; N -0.76 -3.53 2.67; Si 3.83 2.22 -0.88; Si 0.09 -4.43 -0.93; Ti 1.90 1.81 3.70; Ni -3.93 -2.27 -0.17; Si -2.22 3.51 1.90; Si -3.85 2.22 -1.05; Ti 2.83 -0.97 3.78; Ti -0.89 2.44 4.09; N 2.15 3.49 2.58; Ni 3.83 -2.19 -2.09; Ti -2.90 0.21 3.96; N -0.72 4.13 2.73; Si -3.78 -2.21 -2.45; N -4.33 -0.31 2.61; Si 0.04 4.45 -2.47; Ti -1.93 -2.50 4.03; Ti 0.94 -3.16 3.98; N 1.64 0.20 5.13; N -1.28 0.76 5.22; Ni -3.79 2.12 -3.38; Ni 3.84 2.16 -3.29; N 4.23 -2.13 2.82; Si 2.00 -3.25 -3.99; Si 3.84 -0.07 -4.00; Ni 0.07 -4.41 -3.36; Si -3.78 -0.04 -4.06; Si 1.93 3.29 -4.04; Si -1.96 3.35 -3.97; Si -1.84 -3.31 -4.09; N -0.33 -2.01 5.23; Ni -5.64 1.07 -0.27; Si 5.67 -1.05 -1.07; N 0.71 2.93 5.16; Si -0.01 2.23 -5.57; Si -1.88 -1.12 -5.61; Si 1.95 -1.10 -5.62; Ti 1.00 4.55 3.93; Ti 4.81 1.29 3.71; N -3.20 -1.42 5.15; Ti -3.90 2.90 3.94; N 2.52 -2.57 5.16; Si -5.69 1.08 -2.53; Ni 0.02 0.01 -6.32; Ti 0.36 1.29 6.42; N -5.45 2.47 2.69; N 3.51 2.38 5.03; N -2.24 3.49 5.21; Ti -1.58 -0.87 6.45; Ti 1.25 -1.47 6.42; N 6.15 0.11 2.73; N -4.16 1.28 5.15; N 4.42 -0.33 5.11; Ni 5.80 -1.05 -3.38; Ti -5.72 0.70 3.75; Ti 5.68 -1.40 4.03; Ti 3.17 0.75 6.32; Si -3.78 2.20 -5.63; Si 3.85 2.17 -5.60; Si 0.06 -4.40 -5.63; Ti -2.54 1.84 6.44; Ti -0.63 -3.64 6.44; Ni 1.95 3.27 -6.38; Ni -3.77 -0.01 -6.42; Si -1.86 1.10 -7.14; Ni 1.94 -3.30 -6.41; Si 1.92 1.08 -7.14; Si 0.04 -2.17 -7.15; Ni -1.89 3.31 -6.42; Ni -1.86 -3.32 -6.44; Ni 3.85 0.00 -6.42; Si 7.31 -0.90 1.79; Ti -0.61 4.05 6.42; Ti 2.22 3.47 6.40; N 0.01 -0.35 7.68; Ti -4.42 -0.34 6.40; Ti 4.11 -2.01 6.39; Ni 7.67 -1.95 -0.19; N -0.96 2.39 7.64; N 1.94 1.84 7.67; Si 5.75 -1.10 -5.63; N 2.85 -0.87 7.61; N -2.87 0.22 7.69; N -1.88 -2.55 7.64; N 0.94 -3.12 7.69; Si 0.05 4.37 -7.17; Si -3.76 -2.20 -7.18; Si 3.83 -2.20 -7.17; Si 0.03 0.00 -8.67; Ti -5.42 2.37 6.43; Ti 6.03 0.24 6.38; N -6.98 1.80 5.15; N 0.99 4.54 7.66; N 7.32 -0.90 5.18; Ti -1.33 0.78 8.93; Ti 1.64 0.23 8.91; N -3.87 2.96 7.65; N 4.79 1.34 7.63; Ti -0.32 -2.06 8.94; Si -5.68 1.09 -7.16; Ti 0.59 2.86 8.94; Si -3.76 0.01 -8.74; Si 1.94 3.27 -8.72; Si 1.92 -3.29 -8.74; Si -1.88 3.31 -8.75; Si -1.87 -3.32 -8.76; Si 3.86 0.00 -8.74; Ti -3.08 -1.45 8.94; N 5.71 -1.44 7.57; Ti 2.49 -2.46 8.93; N -5.71 0.74 7.71; Ni -1.82 1.10 -9.45; Ni 0.02 -2.16 -9.46; Ni 1.91 1.05 -9.45; Ti -2.32 3.57 8.81; Ti 4.54 -0.30 8.78; Ti 3.55 2.36 8.97; Ti -4.11 1.38 9.00; N 0.28 1.19 10.19; N -1.47 -0.88 10.20; N 1.20 -1.36 10.19; Ni -3.74 -2.18 -9.51; Ni 0.05 4.35 -9.50; Ni 3.81 -2.19 -9.51; Si -1.86 -1.06 -10.36; Si 0.07 2.17 -10.36; Si 1.91 -1.11 -10.36; N -2.52 2.01 10.14; N 3.30 0.66 10.10; N -0.73 3.96 9.98; N 2.19 3.40 10.03; N -0.77 -3.72 10.14; N 4.10 -1.86 9.97; N -4.35 -0.35 10.04; Si 0.01 -0.35 11.07; Si -3.72 2.20 -10.22; Si 3.82 2.15 -10.21; Si 0.01 -4.35 -10.22; Ni -5.68 1.10 -9.51; Ti 7.28 -1.02 8.80; Ti -7.05 1.82 9.00; N -5.45 2.48 10.04; N 6.15 0.16 9.97; Si 5.75 -1.11 -10.24; Si -1.62 3.08 11.29; Si 3.81 -0.64 11.28; Si -2.16 -3.49 11.27; Si -1.79 1.12 -11.82; Si -0.03 -2.15 -11.83; Si 1.93 1.01 -11.83; Si 1.98 3.07 11.72; Si -3.95 -0.38 11.71; Ni 0.08 1.81 12.26; Si 2.01 -3.77 11.72; Ni -1.90 -1.38 12.26; Ni 1.86 -1.50 12.26; Si -3.82 -2.20 -11.91; Si 0.06 4.42 -11.91; Si 3.87 -2.24 -11.92; Ni 3.76 2.17 -12.41; Ni -3.70 2.13 -12.44; Ni 0.05 -4.31 -12.43; Si -5.67 1.10 -11.86; Ni 5.75 -1.10 -12.45"}, "run_times": ["relaxations with the learned potential PET-MAD, which propose the guest's sites, 3 runs (96 to 192 atoms): 94 to 671 s each on 16 vCPUs (AMD EPYC, Intel Xeon).", "r²SCAN relaxation, 11 runs (96 to 192 atoms): 85 to 636 s each on 8 vCPUs (AMD EPYC, AMD EPYC 9755, Intel Xeon).", "r²SCAN single point, with a search for lower electronic states, in the DFT code, 2 runs (96 atoms): 370 to 442 s each on 8 vCPUs (AMD EPYC).", "PBEsol stresses of the perfect crystal, for its lattice, in the DFT code (3 atoms): 6 s on 16 vCPUs (AMD EPYC).", "PBEsol single point, with a search for lower electronic states, in the DFT code, 2 runs (96 atoms): 231 s each on 8 vCPUs (AMD EPYC).", "RPBE stresses of the perfect crystal, for its lattice, in the DFT code (3 atoms): 6 s on 16 vCPUs (AMD EPYC).", "RPBE single point, with a search for lower electronic states, in the DFT code, 2 runs (96 atoms): 277 to 322 s each on 8 vCPUs (AMD EPYC, Intel Xeon).", "r²SCAN single point, with a search for lower electronic states, in the DFT code, 4 runs (192 atoms): 48 to 77 s each on one H100.", "r²SCAN single point, with a search for lower electronic states, in the DFT code, 7 runs (192 atoms): 822 to 1,353 s each on 16 vCPUs (AMD EPYC, AMD EPYC 9755, Intel Xeon, Intel Xeon 6975P-C).", "PBEsol single point, with a search for lower electronic states, in the DFT code (192 atoms): 553 s on 16 vCPUs (Intel Xeon 6975P-C).", "PBEsol single point, with a search for lower electronic states, in the DFT code, 4 runs (192 atoms): 30 to 41 s each on one H100.", "RPBE single point, with a search for lower electronic states, in the DFT code (192 atoms): 638 s on 16 vCPUs (Intel Xeon 6975P-C).", "RPBE single point, with a search for lower electronic states, in the DFT code, 4 runs (192 atoms): 27 to 49 s each on one H100.", "r²SCAN relaxation, 19 runs (192 atoms): 17 to 40 s each on one H100."]}